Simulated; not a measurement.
{"property": "how strain changes a hop's barrier", "host": "zircon-type HfSiO4", "formula": "HfSiO4", "defect": "an interstitial Mn", "symbol": "Mn_i", "method": "Plane-wave PAW DFT, in a supercell of 180 sites with one k-point away from Γ, Gaussian smearing of 0.01 eV and no symmetry, at 0 K and without vibrations, dispersion or spin–orbit coupling. The starts are the lowest form and the highest saddle of the lowest path for long-range travel that a search with elastic bands had found in r²SCAN, without strain and with an older build. r²SCAN relaxed the atoms to 0.005 eV/Å without strain, and to 0.01 at each strain of the series. The saddle, to twice those forces, came from a minimum-mode search that tested its curvature and order once but not its ends, and was mostly followed by relaxations across that mode and our own Newton steps along it. HSE06 and PBEsol each moved the atoms again, without strain. Each method has its own lattice and elastic constants, and its cutoff's middle is 570 eV in r²SCAN, 510 eV in HSE06 and 510 eV in PBEsol. Each relaxed cell was searched for lower electronic states, with an open shell's net spin held. A strained one starts from the unstrained structure and magnetic order, so another form may come lower under strain. Dipoles come from the stress less the perfect supercell's, averaged over the defect's own symmetry. Charged formation energies have Kumagai and Oba's correction, with r²SCAN's static permittivity and its slope in the strain. Their dipoles take the band edge's own slope, in place of the program's estimated offset. A barrier is a plain difference of energies.", "known_error": "This kind missed its check against measurements. The main methods missed five measured migration volumes, all small, by 93% of their mean size on average. Only one was in a host with a gap, germanium, where r²SCAN has the right sign but over twice the size. No saddle's anisotropy was checked. A migration volume can depend on the supercell's size, mostly in oxides and Ge. In r²SCAN a larger supercell changed 13 of 77 migration volumes by over 10% and 0.5 Å³, with a median of 19% among those. Ten of them were among the 32 in oxides, and two among the five in Ge.", "definitions": "Strain and stress are positive in tension. The conventional cell's a lies along x and its b in the plane of x and y, and tensors are listed as xx, yy, zz, yz, xz and xy. The elastic dipole is minus the formation energy's slope in the strain, with the atoms' chemical potentials fixed. The relaxation volume is that energy's slope in the pressure, where 1 Å³ is 6.24 meV/GPa. It's the crystal's change of volume at a fixed number of sites. An atom's listed neighbours are only its nearest, and may leave out bonds that are over about a tenth longer. A charged defect's values depend on where its electrons go, and have the Fermi level tied to the valence band's top unless they name the conduction band. Where a strain splits either edge, dipoles and slopes take its mean. The barrier is the saddle's energy over the lowest form's, which needn't lie beside it, and leaves out the defect's formation. The migration dipole is the saddle's less the mean over the lowest form's orientations, and a positive migration volume means that pressure raises the barrier. Under biaxial strain the crystal is a film on the named plane with a free face, and under uniaxial stress a bar along the named direction with free sides, both by linear elasticity. Slopes are for the printed orientation under each equivalent plane or direction. The series takes at each sign the one that lowers the energy most, as if the defect could turn, and does so for the form and the saddle separately, so it gives the easiest copy of this hop, which needn't be enough for long-range travel. The barrier's slopes hold only while a strain splits the lowest form's orientations by less than kT.", "notes": ["This charge needn't be the stable one at a given Fermi level.", "Without strain, one such path runs only along one line, or any equivalent one, and the search found none as low that spreads further.", "All the methods share a supercell and k-point that needn't have the host's symmetry. Where an unpaired electron has nearly equal orbitals to choose from, that can pick one or turn the dipole."], "host_crystal": {"space_group": "I4_1/amd", "a_b_c_Å": {"r²SCAN": [6.581, 6.581, 5.971], "HSE06": [6.591, 6.591, 5.958], "PBEsol": [6.582, 6.582, 5.965]}, "volume_per_atom_Å3": {"r²SCAN": 10.78, "HSE06": 10.78, "PBEsol": 10.77}, "bulk_modulus_GPa": {"r²SCAN": 235, "HSE06": 231, "PBEsol": 226}, "elastic_constants_in_r²SCAN_GPa": {"C11": 448, "C12": 69, "C13": 156, "C33": 501, "C44": 117, "C66": 53}, "band_gap_eV": {"r²SCAN": 5.99, "HSE06": 7.24, "PBEsol": 5.37}, "gap_under_pressure_meV_per_GPa": {"r²SCAN": 24.8, "HSE06": 24.6, "PBEsol": 22.8}}, "lowest_form": {"charge": 3, "net_spin_μB": 4, "structure_in_r²SCAN": {"point_group_within_0.04_Å": "1", "in_words": "One Mn lies between the sites, with 6 O at 1.84 to 2.12 Å and 2 Si at 2.51 to 2.52 Å. The host's other largest moves are O by 0.37 Å. The largest moments, in μB, are 3.48 on Mn.", "nearest_atoms_Å": ["Mn 0.00 0.00 0.00", "O 1.80 -0.24 0.25", "O -1.81 -0.22 -0.30", "O -0.37 -1.31 1.46", "O 0.39 1.65 -1.14", "O -0.42 1.74 1.12", "O 0.38 -1.35 -1.58", "Si -1.82 -1.57 0.73", "Si 1.79 -1.59 -0.79"]}, "Bader_charges_and_volumes_in_r²SCAN": "Mn +1.73 e and 7.3 Å³; the perfect host's Hf +2.81 e and 9.4 Å³; the perfect host's O -1.53 e and 13.1 Å³; the perfect host's Si +3.32 e and 2.8 Å³", "elastic_dipole_eV": {"r²SCAN": [21.1, 13.9, 13.6, 1.0, -2.2, -0.4], "HSE06": [21.3, 13.8, 14.0, 1.3, -2.0, -0.6], "PBEsol": [19.4, 12.6, 13.3, 1.7, -2.2, -0.7]}, "relaxation_volume_Å3": {"r²SCAN": 11.3, "HSE06": 11.6, "PBEsol": 10.9}, "relaxation_volume_with_the_Fermi_level_at_the_conduction_band_Å3": {"r²SCAN": 23.3, "HSE06": 23.5, "PBEsol": 21.9}}, "saddle": {"charge": 3, "net_spin_μB": 4, "structure_in_r²SCAN": {"point_group_within_0.04_Å": "2", "in_words": "One Mn lies between the sites, with 4 O at 1.85 to 1.90 Å and 1 Si at 2.48 Å. The largest moments, in μB, are 3.47 on Mn, 0.10 on O and 0.10 on O.", "nearest_atoms_Å": ["Mn 0.00 0.00 0.00", "O -1.63 -0.30 -0.83", "O -0.31 -1.63 0.83", "O -0.34 1.82 0.41", "O 1.82 -0.35 -0.41", "Si -1.76 -1.75 0.00"]}, "Bader_charges_and_volumes_in_r²SCAN": "Mn +1.69 e and 8.0 Å³", "elastic_dipole_eV": {"r²SCAN": [19.4, 19.4, 11.8, 1.6, -1.6, -0.6], "HSE06": [19.5, 19.5, 12.3, 1.6, -1.6, -0.6], "PBEsol": [17.5, 17.5, 11.7, 1.7, -1.7, -0.5]}, "relaxation_volume_Å3": {"r²SCAN": 12.0, "HSE06": 12.4, "PBEsol": 11.5}, "relaxation_volume_with_the_Fermi_level_at_the_conduction_band_Å3": {"r²SCAN": 24.0, "HSE06": 24.3, "PBEsol": 22.4}}, "hop": {"largest_moves_between_its_ends": "Mn by (-0.2, 0.2, 1.5) Å", "barrier_eV": {"r²SCAN": 0.71, "HSE06": 0.75, "PBEsol": 0.63}, "migration_dipole_eV": {"r²SCAN": [1.9, 1.9, -1.8, 1.6, -1.6, -0.6], "HSE06": [1.9, 1.9, -1.8, 1.6, -1.6, -0.6], "PBEsol": [1.5, 1.5, -1.6, 1.7, -1.7, -0.5]}, "migration_volume_Å3": {"r²SCAN": 0.7, "HSE06": 0.8, "PBEsol": 0.6}, "slopes_of_the_barrier": {"meV_per_%_of_biaxial_strain": {"(0 0 1)": {"r²SCAN": -49, "HSE06": -50, "PBEsol": -40}}, "meV_per_%_of_strain_under_uniaxial_stress": {"[1 0 0], [0 1 0]": {"r²SCAN": -23, "HSE06": -24, "PBEsol": -19}}}, "classical_rates_with_an_assumed_prefactor_of_1e13_per_s": {"at_400_°C": {"log10_of_hops_per_s": {"r²SCAN": 7.6, "HSE06": 7.4, "PBEsol": 8.3}, "factor_at_1_GPa_of_pressure": {"r²SCAN": 0.93, "HSE06": 0.92, "PBEsol": 0.94}, "range_of_the_methods_in_decades": 0.9}}}, "agreement_of_the_methods": "Each of the defect's volumes and slopes has 3 methods. Of the 7 that aren't close to zero, they agree on every sign, and their range is a median 8% of the largest size.", "series_in_r²SCAN": {"hydrostatic_pressure": {"volume_change_%": [-1.5, 0.0, 1.5], "pressure_GPa": [3.67, 0.0, -3.39], "lowest_form": {"mean_distance_from_Mn_to_its_4_nearest_O_Å": [1.93, 1.932, 1.933]}, "saddle": {"mean_distance_from_Mn_to_its_4_nearest_O_Å": [1.873, 1.876, 1.879]}, "barrier_eV": [0.73, 0.715, 0.699]}, "biaxial_strain_on_(0 0 1)": {"strain_%": [-2.0, -1.0, 0.0, 1.0, 2.0], "stress_GPa": [-9.27, -4.41, 0.0, 3.98, 7.53], "volume_change_per_unit_strain": 1.38, "lowest_form": {"mean_distance_from_Mn_to_its_4_nearest_O_Å": [1.931, 1.931, 1.932, 1.932, 1.931]}, "saddle": {"mean_distance_from_Mn_to_its_4_nearest_O_Å": [1.864, 1.87, 1.876, 1.883, 1.891]}, "barrier_eV": [0.812, 0.764, 0.715, 0.666, 0.618]}, "uniaxial_stress_along_[1 0 0]_unless_another_is_named": {"strain_%": [-1.0, 0.0, 1.0], "stress_GPa": [-4.13, 0.0, 3.83], "volume_change_per_unit_strain": 0.65, "lowest_form": {"direction": ["[0 1 0]", null, "[1 0 0]"], "mean_distance_from_Mn_to_its_4_nearest_O_Å": [1.928, 1.932, 1.93]}, "saddle": {"mean_distance_from_Mn_to_its_4_nearest_O_Å": [1.873, 1.876, 1.879]}, "barrier_eV": [0.776, 0.715, 0.729]}}, "run_times": ["r²SCAN relaxation and search for lower states of the perfect supercell, in the DFT code (180 atoms): 201 s on 16 vCPUs (AMD EPYC).", "r²SCAN relaxation and search for lower states, in the DFT code (181 atoms): 394 s on 16 vCPUs (AMD EPYC 9755).", "r²SCAN relaxations and searches for lower states under strain of the perfect supercell, in the DFT code, 4 runs (180 atoms): 239 to 641 s each on 16 vCPUs (AMD EPYC).", "r²SCAN relaxations and searches for lower states under strain, in the DFT code (181 atoms): 2,918 s on 16 vCPUs (AMD EPYC 9755).", "r²SCAN saddle search and search for lower states, in the DFT code (181 atoms): 2,324 s on 16 vCPUs (AMD EPYC 9755).", "r²SCAN saddle searches and searches for lower states under strain, in the DFT code (181 atoms): 2,884 s on 16 vCPUs (AMD EPYC 9755).", "HSE06 relaxation and search for lower states of the perfect supercell, in the DFT code (180 atoms): 38 s on one H200.", "HSE06 relaxation and search for lower states, in the DFT code (181 atoms): 47 s on one H100.", "HSE06 saddle search and search for lower states, in the DFT code (181 atoms): 74 s on one H100.", "PBEsol relaxation and search for lower states of the perfect supercell, in the DFT code (180 atoms): 111 s on 8 vCPUs (AMD EPYC).", "PBEsol relaxation and search for lower states, in the DFT code (181 atoms): 389 s on 8 vCPUs (AMD EPYC 9755).", "PBEsol saddle search and search for lower states, in the DFT code (181 atoms): 358 s on 8 vCPUs (AMD EPYC 9755)."]}